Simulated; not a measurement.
{"formula": "Ra2US4", "space_group": "Pbam", "property": "band gap", "method": {"name": "HSE06, without phonons or spin–orbit coupling", "program": "dft", "known_error": "We have no test on such magnets, and in our tests on four magnetic dioxides of actinides HSE06 missed the measured gap by 0.3 eV on average."}, "notes": ["The least direct gap is taken within one spin.", "HSE06 with spin–orbit coupling isn't set up here for magnets.", "Spin–orbit coupling, which is left out, splits a partly filled f shell, and may change this gap markedly.", "Coordinates of k are in the reciprocal axes of the conventional cell.", "The remaining notes are on the crystal's structure and ground state.", "Nearly all the compounds of Ra from which the hull is built are copies of like elements' compounds, so a missing competing phase is likelier than usual.", "A partly filled 5f shell has several states in r²SCAN, and a calculation can end in one that is up to 0.1 eV per atom above the lowest, with another gap and another ranking of the magnetic orders.", "The ground state's moments on uranium are the spins alone, without the orbital moments that spin–orbit coupling brings. The real moments on uranium, and their order, may be quite different, or they may vanish.", "r²SCAN puts the filled 5f levels of uranium too high and the empty ones too low, so the real gap may be much wider than r²SCAN's.", "r²SCAN+rVV10 can choose the wrong magnetic order, or give one to a crystal that really has none."], "caution": "The crystal's structure or ground state is in some doubt; see the notes after the results.", "structure": {"cell": {"a": 7.909, "b": 12.601, "c": 4.369}, "sites": [["Ra", "4g", 0.0763, 0.3216, 0], ["U", "2b", 0, 0, 0.5], ["S", "4g", 0.209, 0.0521, 0], ["S", "4h", 0.1326, 0.8073, 0.5]], "relaxed_in": "r²SCAN+rVV10", "starting_structure": "a guess, made by putting other elements into another crystal's structure, with its cell estimated from like compounds, by learned potentials and a fit to DFT's volumes"}, "values": {"band_gap_eV": 2.55, "gap_type": "indirect", "valence_top_at": "zone-boundary point k = (0.5, 0.5, 0)", "conduction_bottom_at": "zone-boundary point k = (0, 0, 0.5)", "least_direct_gap_eV": 2.6, "least_direct_gap_at": "zone-boundary point k = (0, 0, 0.5)", "band_gap_with_spin_orbit_eV": null}, "ground_state": {"method": "r²SCAN+rVV10", "program": "dft", "energy_above_hull_meV_per_atom": 25, "band_gap_eV": 0.64, "band_gap_with_spin_orbit_eV": 0.52, "magnetic_order": "ferromagnetic", "kind_of_order_is_decided_in_this_method": false}, "notes_on_the_results": {"notes": ["Both edges belong to the majority spin.", "The remaining notes are on the crystal's structure and ground state.", "The magnetic order is undecided, since the lowest states are too close to rank with confidence."]}, "run_times": {"this_property": ["HSE06 single point with band energies, 2 runs (14 atoms, 20 k-points, bands at 8 k-points, spin-polarised): 26 to 27 min each on 32 vCPUs (Intel Xeon).", "PBEsol+U single point, 2 runs (14 atoms, 6 k-points, spin-polarised): 20 to 64 s each on 4 vCPUs (Intel Xeon).", "PBEsol+U search for the lowest filling of the orbitals (14 atoms, 6 k-points, spin-polarised, light settings): 5.2 min on 4 vCPUs (Intel Xeon).", "Together these used 28 vCPU-hours."]}}